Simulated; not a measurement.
{"formula": "PbTe2", "space_group": "I4/mcm", "property": "band gap", "method": {"name": "HSE06, without phonons or spin–orbit coupling, but for the values that name the coupling", "program": "dft", "known_error": "In our tests HSE06 closed several narrow gaps, of up to 0.3 eV, and an optical one of 0.75 eV. A zero can also be false where the real crystal has a lower symmetry."}, "notes": ["The calculation keeps the crystal's symmetry, so it could miss a gap that needs orbitals or charges to order, or atoms to pair."], "values": {"band_gap_eV": 0.0, "band_gap_with_spin_orbit_eV": 0.0}, "structure": {"cell": {"a": 7.015, "c": 8.056}, "sites": [["Pb", "4a", 0, 0, 0.25], ["Te", "8h", 0.1398, 0.6398, 0]], "relaxed_in": "r²SCAN+rVV10", "starting_structure": "a calculated one from the Alexandria database"}, "ground_state": {"method": "r²SCAN+rVV10", "program": "dft", "energy_above_hull_meV_per_atom": 50, "band_gap_eV": 0.0, "band_gap_with_spin_orbit_eV": 0.0, "magnetic_order": "none"}, "notes_on_the_results": {"notes": ["The valence and conduction bands overlap, by at least 0.17 eV.", "When HSE06 is made self-consistent with spin–orbit coupling, any gap is still under 0.05 eV."]}, "run_times": {"this_property": ["HSE06 single point with band energies (6 atoms, 5×5×5 k-mesh, bands at 4 k-points): 51 s on 16 vCPUs (Intel Xeon).", "HSE06+SOC single point with band energies (6 atoms, 5×5×5 k-mesh, bands at 3 k-points): 3.6 min on 32 vCPUs (AMD EPYC).", "Together these used 2.1 vCPU-hours."]}}